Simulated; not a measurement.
{"formula": "Hf2MnPt", "space_group": "P4/mmm", "property": "orbital make-up of the electronic states", "method": {"name": "r²SCAN, with Löwdin's projections of the states", "program": "our DFT code", "known_error": "In our tests on 61 crystals, our DFT code and VASP agreed within 0.05 eV on a centre and 1 point on a share nine times in ten, but another choice of orbitals often changes a share by 10 to 60% of itself, and typically moves a centre by 0.1 eV, or by 0.3 for an early metal's d and 0.7 for a metal's p."}, "notes": ["Our DFT code projects the states on free atoms' orbitals, made orthogonal by Löwdin's method, and our own script averages over energy, so counts and shares are approximate.", "A shell's centre is the mean energy of the middle 80% of its filled states, over all its element's atoms, and its marks are the means around their 10% and 90% points. Its count includes its share of the bonds, so a formally empty shell has one too.", "Energies are from the Fermi level, and states are counted down to −12 eV, or −17 for Hf 5d. A shell may have gaps between its marks, so its centre is a mean and needn't be a level. Weight in a distant band can pull a mark far out, and the centre too.", "Densities of states are of both spins, and are converged to about 5%, except beside narrow peaks and in dips. Those at the Fermi level are averaged over about 0.1 eV, so beside a steep edge they take in its tail.", "The rest of the states lies in shells that aren't named, such as most elements' outer s, or in no orbital, as between the atoms. Most metals' empty p shells aren't projected on, so their neighbours' counts and shares take in part of that weight.", "These states are calculated without spin–orbit coupling, which would split Hf 5d and Pt 5d.", "The remaining notes are on the crystal's structure and ground state.", "r²SCAN can give a metal moments that are too large, or that the real one lacks, and can choose the wrong order."], "structure": {"cell": {"a": 4.651, "c": 3.289}, "sites": [["Hf", "2e", 0, 0.5, 0.5], ["Mn", "1a", 0, 0, 0], ["Pt", "1c", 0.5, 0.5, 0]], "relaxed_in": "r²SCAN", "starting_structure": "a calculated one from the Alexandria database"}, "values": {"filled_shells": {"Hf 5d": {"electrons_per_atom": 3.1, "centre_eV": -2.66, "lower_mark_eV": -5.3, "upper_mark_eV": -0.4}, "Mn 3d": {"electrons_per_atom": 5.7, "centre_eV": -2.25, "lower_mark_eV": -3.6, "upper_mark_eV": -0.5}, "Pt 5d": {"electrons_per_atom": 8.8, "centre_eV": -4.4, "lower_mark_eV": -5.4, "upper_mark_eV": -2.6}}, "states_at_the_fermi_level_per_eV_per_atom": 0.8, "mean_states_per_eV_per_atom_in_ranges_from_the_fermi_level": {"−1.5 to 0 eV": 0.73, "−0.3 to 0 eV": 0.91, "0 to 0.3 eV": 0.78, "0 to 1.5 eV": 0.91}, "shares_at_the_fermi_level_percent": {"Hf 5d": 46, "Mn 3d": 25, "Pt 5d": 10, "the rest": 18}, "states_at_the_fermi_level_per_eV_per_atom_of_its_element": {"Hf 5d": 0.74, "Mn 3d": 0.81, "Pt 5d": 0.32}}, "ground_state": {"method": "r²SCAN", "program": "our DFT code", "energy_above_hull_meV_per_atom": 155, "magnetic_order": "ferromagnetic"}, "notes_on_the_results": {"notes": ["Within 1.5 eV of the Fermi level the density of states, per eV and atom and averaged over about 0.1 eV, is highest (1.23) at −0.40 eV. Within 1.5 eV of the Fermi level it is lowest (0.40) at −1.40 eV."]}, "run_times": {"this_property": ["Our DFT code, r²SCAN single point with density of states (4 atoms, 704 k-points, 3,920-point k-mesh for the density of states, spin-polarised): 2.3 min on 4 vCPUs (Intel Xeon)."]}}